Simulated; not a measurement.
{"formula": "K4PdO4", "space_group": "I4/m", "property": "magnetic ground state among collinear orders", "method": {"name": "r²SCAN", "program": "dft", "known_error": "On oxides and halides that come out as metals without a U in our tests, it told rightly whether a magnet has a net moment or is an antiferromagnet in 25 of 44, and gave moments to 32 of 38 that have no magnetic order. Its competing phases and elements may have used any of our builds. Put on one zero, their energies agreed within 0.13 meV per atom in nine of ten, but about one magnetic run in fifty ended in another state."}, "notes": ["The moments are spins alone, and a site's is that within a sphere whose radius is about 0.4 of its atom's shortest bond.", "Without a U, r²SCAN can turn an insulating oxide or halide with moments into a metal.", "r²SCAN can give a metal moments that are too large, or that the real one lacks, and can choose the wrong order."], "caution": "Some of these results are doubtful; see the notes after them.", "structure": {"cell": {"a": 7.82, "c": 5.316}, "sites": [["K", "8h", 0.2043, 0.4081, 0], ["Pd", "2a", 0, 0, 0], ["O", "8h", 0.0763, 0.763, 0]], "relaxed_in": "r²SCAN", "starting_structure": "a calculated one, made by putting other elements into a structure from the Materials Project or the Crystallography Open Database and relaxing it with the learned potential PET-OMat"}, "values": {"magnetic_order": "ferromagnetic", "kind_of_order_is_decided_in_this_method": true, "net_moment_μB_per_formula_unit": 2.0, "magnetisation_T": 0.14, "site_moments_μB": {"Pd": 0.66, "O": 0.28}, "spin_polarisation_at_fermi_level_percent": -100, "whole_band_gap_of_the_insulating_spin_eV": 3.35, "list_of_orders": [{"order": "parallel spins", "energy_meV_per_magnetic_atom": 0}, {"order": "spins opposed in none of the Pd–Pd pairs at 5.32 Å and half at 6.14 Å", "energy_meV_per_magnetic_atom": 6.2}, {"order": "spins opposed in none of the Pd–Pd pairs at 5.32 Å and 3/4 at 6.14 Å", "energy_meV_per_magnetic_atom": 8.8}, {"order": "spins opposed in none of the Pd–Pd pairs at 5.32 Å and all at 6.14 Å", "energy_meV_per_magnetic_atom": 11.4}, {"order": "spins opposed in all of the Pd–Pd pairs at 5.32 Å and half at 6.14 Å", "energy_meV_per_magnetic_atom": 31}]}, "ground_state": {"method": "r²SCAN", "program": "dft", "energy_above_hull_meV_per_atom": 42}, "notes_on_the_results": {"notes": ["By their coarse meshes of k-points, the list's energies can be several meV off.", "The polarisation is averaged over about 0.1 eV, and is negative since it favours the minority spin.", "This is the lowest state found from eight collinear starts. The list's distances and energies, per Pd, are from rougher runs with fewer k-points, on the structure relaxed from parallel spins. With the two compared states relaxed and with the full k-points, the best other state (spins opposed in all of the pairs at 5.32 Å and half at 6.14 Å) lies 5.8 meV per Pd higher. The list leaves out the state without moments, which lies at +414.", "The Pd ions lie on a symmetry axis and, by a rough count from the net moment, may have their d level partly filled. Uniform strains that split it led to no clearly lower state, but no run started from a Jahn–Teller distortion that alternates from ion to ion. So r²SCAN could have missed a gap that needs such a distortion, or an order of the orbitals or charges.", "It is a half-metal, with its gap in the majority spin."]}}